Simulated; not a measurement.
{"formula": "ScZr3In4", "space_group": "P4/mmm", "property": "Bader charges", "method": {"name": "r²SCAN, with Bader's analysis of the density", "program": "our DFT code", "known_error": "In our tests on over 100 crystals, our DFT code's and VASP's mean charges of an element differed by 0.01 e in the median, and by about 0.3 e at most, in perchlorates, where our DFT code's match a calculation with all the electrons."}, "notes": ["Sites are numbered by element in the order of the structure's list, and are given only where an element's atoms differ by 0.05 e or more.", "A Bader charge is not an oxidation state: in a salt it's usually smaller, and in an alloy it also counts how the atoms share the space.", "Our own script averages the atoms' charges, and gives any maximum of the density on a bond between two like atoms of a non-metal or metalloid to those atoms.", "Electrons between the atoms, as in an electride, count as an atom's unless the density has a maximum there.", "The remaining notes are on the crystal's structure and ground state.", "r²SCAN can give a metal moments that are too large, or that the real one lacks, and can choose the wrong order."], "caution": "The crystal's structure or ground state is in some doubt; see the notes after the results.", "values": {"mean_charges_e": {"Sc": 1.23, "Zr": 0.87, "In": -0.96}, "charges_of_unlike_sites_e": {"In1": -1.05, "In2": -0.88}, "mean_basin_volumes_Å3": {"Sc": 13.9, "Zr": 18.5, "In": 26.7}}, "structure": {"cell": {"a": 3.156, "c": 17.673}, "sites": [["Sc", "1a", 0, 0, 0], ["Zr", "1b", 0, 0, 0.5], ["Zr", "2g", 0, 0, 0.2508], ["In", "2h", 0.5, 0.5, 0.1252], ["In", "2h", 0.5, 0.5, 0.3753]], "relaxed_in": "r²SCAN", "starting_structure": "a calculated one from the Alexandria database"}, "ground_state": {"method": "r²SCAN", "program": "our DFT code", "energy_above_hull_meV_per_atom": 0, "magnetic_order": "ferromagnetic", "kind_of_order_is_decided_in_this_method": false}, "notes_on_the_results": {"notes": ["The remaining notes are on the crystal's structure and ground state.", "The magnetic order is undecided, since the lowest states are too close to rank with confidence."]}, "run_times": {"this_property": ["Our DFT code, r²SCAN single point with Bader charges (8 atoms, 484 k-points, spin-polarised): 55 s on 4 vCPUs (AMD EPYC)."]}}